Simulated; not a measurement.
{"formula": "Ag4SnSe4", "space_group": "Cmcm", "property": "relaxed structure and formation energy", "method": {"name": "r²SCAN+rVV10", "program": "dft", "known_error": "On compounds with a large volume per atom in our tests, it missed measured formation enthalpies by 0.06 eV per atom and volumes by 1.7% on average. Its competing phases and elements may have used any of our builds. Put on one zero, their energies agreed within 0.13 meV per atom in nine of ten, but about one magnetic run in fifty ended in another state."}, "notes": ["A learned potential took the relaxation's first steps, and DFT finished it. No distortion of lower symmetry was looked for, except any that an order of spins or orbitals brings, so the crystal may be unstable against one.", "The values with spin–orbit coupling rest on a further run, with no atom moved. All the others leave it out.", "The hull is built from a list of measured and predicted phases of these elements, in the same method. Most of those were relaxed by a learned potential and then loosely by DFT, which in a few left the potential's cell as it was.", "In our tests the cohesive energies of 22 transition metals missed by 0.4 eV per atom on average, and a compound carries its elements' errors in proportion.", "A label such as Ag1 counts that element's sites, in the structure's order.", "The formation energy is relative to fcc Ag, grey Sn and trigonal Se.", "Our list of phases has no other structure of this formula, so none was compared.", "Its band edges weren't searched for again with spin–orbit coupling, so its gap with that may be too wide. Its two gaps alone don't show whether spin–orbit coupling has inverted the bands.", "r²SCAN+rVV10 puts Cu's and Ag's filled d levels too high, so such a compound's gap is typically 0.6 to 1.1 eV too narrow, and can close."], "caution": "Some of these results are doubtful; see the notes after them.", "structure": {"cell": {"a": 11.081, "b": 9.326, "c": 8.761}, "sites": [["Ag", "8e", 0.1769, 0, 0], ["Ag", "8g", 0.1439, 0.2148, 0.25], ["Sn", "4c", 0, 0.6442, 0.25], ["Se", "8f", 0, 0.1983, 0.5117], ["Se", "8g", 0.1938, 0.4935, 0.25]], "relaxed_in": "r²SCAN+rVV10", "before_relaxation": {"source": "a calculated one from the Alexandria database", "space_group": "Cmcm", "cell": {"a": 11.294, "b": 9.513, "c": 8.898}, "sites": [["Ag", "8e", 0.1779, 0, 0], ["Ag", "8g", 0.14, 0.226, 0.25], ["Sn", "4c", 0, 0.6494, 0.25], ["Se", "8f", 0, 0.1928, 0.5108], ["Se", "8g", 0.1955, 0.502, 0.25]]}}, "values": {"formation_energy_eV_per_atom": -0.176, "energy_above_hull_meV_per_atom": 57, "cohesive_energy_eV_per_atom": 3.17, "band_gap_eV": 0.0, "states_at_fermi_level_per_eV_per_atom": 0.01, "unenhanced_sommerfeld_coefficient_mJ_per_K2_per_mol_of_atoms": 0.02, "density_g_per_cm3": 6.35, "volume_Å3_per_atom": 25.15, "magnetic_order": "none", "formation_energy_with_spin_orbit_eV_per_atom": -0.172, "band_gap_with_spin_orbit_eV": 0.05, "dimensions_of_bonding": 3, "is_polar": false, "nearest_neighbours_Å": {"Sn–Se": 2.55, "Ag–Se": 2.62}, "neighbours": {"Ag1": "4 Se (2 at 2.62 and 2 at 2.70 Å) and 2 Ag at 2.99 Å [AgSe₄, with angles of 87, 110, 114 and 116°]", "Ag2": "4 Se (1 at 2.66, 1 at 2.74 and 2 at 2.80 Å) and 3 Ag (2 at 2.99 and 1 at 3.19 Å) [AgSe₄ tetrahedron, angles 100 to 127°]", "Sn": "4 Se (2 at 2.55 and 2 at 2.57 Å) [SnSe₄ tetrahedron]", "Se1": "1 Sn at 2.55 Å and 4 Ag (2 at 2.70 and 2 at 2.80 Å)", "Se2": "1 Sn at 2.57 Å and 4 Ag (2 at 2.62, 1 at 2.66 and 1 at 2.74 Å)"}, "lowest_mixture_of_other_formulas": [{"formula": "Ag8SnSe6", "space_group": "Pmn2_1", "share_of_atoms": 0.833, "formation_energy_eV_per_atom": -0.191, "structure_is_from": "the Materials Project"}, {"formula": "SnSe2", "space_group": "P-3m1", "share_of_atoms": 0.167, "formation_energy_eV_per_atom": -0.443, "structure_is_from": "the Materials Project"}], "energy_above_that_mixture_meV_per_atom": 57}, "notes_on_the_results": {"notes": ["The states at the Fermi level are averaged over about 0.1 eV. The mesh of k-points doesn't resolve so few, so they and the Sommerfeld coefficient are only rough.", "Through its 4 Se, each Ag shares edges with 3 Ag, and corners with 6 Ag (Ag–Se–Ag 98 to 151°) and 4 Sn. Through its 4 Se, Sn shares corners with 16 Ag.", "The relaxed crystal is itself among the listed phases, one from Alexandria.", "No lower state came from starting with parallel spins.", "Any gap is under 0.05 eV, as the valence and conduction bands touch or nearly do. They are at most 0.01 eV apart."]}, "run_times": {"relaxation_and_ground_state": ["The learned potential PET-MAD, first guess at the structure, which DFT may not use (18 atoms): 17 s on 4 vCPUs (AMD EPYC).", "r²SCAN+rVV10 single point, 5 runs (18 atoms): from 16 s (72 k-points, light settings) to 72 s (72 k-points, spin-polarised, light settings) on 4 vCPUs, summing to 3.3 min.", "r²SCAN+rVV10 relaxation (18 atoms, 96 k-points, 7 steps): 2.7 min on 4 vCPUs (Intel Xeon Platinum 8488C).", "r²SCAN+rVV10 single point with band energies (18 atoms, 108 k-points, bands at 115 k-points): 20 s on 16 vCPUs (AMD EPYC).", "r²SCAN+rVV10 single point with band energies, 2 runs (18 atoms, 108 k-points): 32 s (bands at 8 k-points) and 86 s (bands at 12 k-points) on 4 vCPUs (Intel Xeon).", "r²SCAN+rVV10 single point with density of states (18 atoms, 48 k-points, 384-point k-mesh for the density of states): 17 s on 16 vCPUs (AMD EPYC 9R45).", "r²SCAN+rVV10+SOC single point with density of states (18 atoms, 48 k-points, 384-point k-mesh for the density of states): 6.7 min on 16 vCPUs (AMD EPYC).", "r²SCAN+rVV10+SOC single point with band energies (18 atoms, 48 k-points, bands at 12 k-points): 4 s on one H100 GPU.", "Together these used 2.5 vCPU-hours and 4 s of an H100."]}}